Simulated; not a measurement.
{"formula": "Ni3(PO4)2·8H2O", "space_group": "C2/m", "property": "magnetic ordering temperature, exchange couplings and magnons", "method": {"name": "r²SCAN+U+rVV10 (U = 2.4 eV on Ni) fit to collinear orders' energies, with a classical Monte Carlo", "program": "The DFT code and UppASD 6.0.2", "known_error": "On oxides and fluorides with a U it was mostly too low, and came within a quarter of the measured ordering temperature for 7 of 9 in our first test but only 1 of 11 in a second, where it gave 0.1 to 2 times the measured one, and it was far too high for a ferromagnetic iodide."}, "notes": ["The couplings are from the energies of collinear orders, with the relaxed crystal held. 14 runs were made, in cells of up to 74 atoms. The k-meshes have 16 to 36 points.", "The magnons are from linear spin-wave theory without anisotropy.", "The Curie–Weiss temperature is much rougher than an ordering temperature, and can have the wrong sign where couplings compete.", "A coupling's neighbours are the number of such pairs that an atom of its first site has, on average.", "With the same couplings, quantum spins S would have mean-field and Curie–Weiss temperatures (S + 1)/S times as large as these classical ones.", "With a U the couplings and magnons may still be too strong. Classical spins order too low, which can hide that in the temperature.", "An element's sites are numbered as they come in the structure.", "The remaining notes are on the crystal's structure and ground state.", "In our tests on oxides of divalent Mn or Ni, the gap in r²SCAN with a U was mostly too narrow, by up to 1.8 eV.", "r²SCAN+U+rVV10 can choose the wrong magnetic order, or give one to a crystal that really has none."], "structure": {"cell": {"a": 9.88, "b": 12.878, "c": 4.61, "beta": 104.67}, "sites": [["Ni", "2a", 0, 0, 0], ["Ni", "4g", 0, 0.3871, 0], ["H", "8j", 0.0365, 0.2162, 0.2765], ["H", "8j", 0.1248, 0.0824, 0.6389], ["H", "8j", 0.1287, 0.3018, 0.4839], ["H", "8j", 0.1887, 0.1298, 0.9592], ["P", "4i", 0.3141, 0, 0.3841], ["O", "4i", 0.1557, 0, 0.3818], ["O", "4i", 0.3967, 0, 0.7154], ["O", "8j", 0.0985, 0.1166, 0.8102], ["O", "8j", 0.1031, 0.2727, 0.2798], ["O", "8j", 0.1572, 0.3995, 0.7724]], "relaxed_in": "r²SCAN+U+rVV10 (U = 2.4 eV on Ni)", "starting_structure": "a measured one from the Crystallography Open Database"}, "values": {"neel_temperature_K": 7.2, "mean_field_temperature_K": 13, "curie_weiss_temperature_K": -2.6, "model_keeps_the_order": true, "magnon_bandwidth_meV": 5.0, "fastest_magnon_speed_km_per_s": 1.3, "slowest_magnon_speed_km_per_s": 0.63, "mean_spins_with_what_they_induce_μB": {"Ni1": 2.0, "Ni2": 2.0}, "chief_couplings": [{"pair": "Ni2–Ni2", "distance_Å": 2.91, "neighbours": 1, "spins": "parallel", "J_meV": 1.32}, {"pair": "Ni2–Ni2", "distance_Å": 4.61, "neighbours": 2, "spins": "opposed", "J_meV": 0.01}, {"pair": "Ni2–Ni2", "distance_Å": 5.45, "neighbours": 2, "spins": "opposed", "J_meV": -0.74}, {"pair": "Ni1–Ni1", "distance_Å": 4.61, "neighbours": 2, "spins": "opposed", "J_meV": 0.03}, {"pair": "Ni1–Ni2", "distance_Å": 4.98, "neighbours": 2, "spins": "parallel", "J_meV": 0.19}, {"pair": "Ni1–Ni2", "distance_Å": 5.15, "neighbours": 4, "spins": "parallel", "J_meV": 0.01}, {"pair": "Ni1–Ni2", "distance_Å": 6.02, "neighbours": 4, "spins": "opposed", "J_meV": -0.34}]}, "ground_state": {"method": "r²SCAN+U+rVV10", "program": "dft", "energy_above_hull_meV_per_atom": 0, "magnetic_order": "antiferromagnetic"}, "notes_on_the_results": {"notes": ["They are fitted to E = −Σ J e·e over pairs of unit vectors, so a positive J favours parallel spins. There are 7 couplings, out to 6.0 Å, which take in those of longer bonds. The fit misses the energies by 0.01 meV per spin, where those energies span 2.6 meV per spin.", "All of one atom's couplings add up to: Ni1 +1.74, Ni2 +3.67 meV. In such a sum each counts as positive where it favours this order. In the model, parallel spins lie 1.9 meV per spin above this order, with the structure held.", "In the model this order is stable against every small turn, so no spiral, canting or other order lies lower."]}, "run_times": {"this_property": ["r²SCAN+U+rVV10 single point, 14 runs (spin-polarised): from 11 s (37 atoms, 36 k-points) to 33 s (74 atoms, 18 k-points) on 16 vCPUs (AMD EPYC), summing to 4.1 min.", "UppASD, classical Heisenberg Monte Carlo temperature scan with the model's ground state and spin waves (6 spins and 32 couplings per cell, supercells of some thousands of spins): 18 s on 16 vCPUs (AMD EPYC).", "Together these used 70 vCPU-minutes."]}}